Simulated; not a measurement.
{"formula": "Er2MgSe4", "space_group": "Fd-3m", "property": "point defect", "of": {"defect": "interstitial Er"}, "method": {"name": "HSE06 supercell at one k-point, with the atoms held where r²SCAN+rVV10 left them after a search in PBEsol, and corrected for its size, with the 4f electrons of Er held in the core, as many as Er³⁺ has", "program": "VASP 6.6.1, with our DFT code for the band gap and the permittivities, and pydefect 0.10.1 for the correction", "known_error": "This sort of defect wasn't checked systematically, but donors' levels deeper than 0.1 eV were 0.3 eV from measured ones on average, and anion vacancies' 0.5 eV; any level at which the 4f shell of Er gains or loses an electron is missing, and so is any charge that needs one."}, "notes": ["Charges from +3 to +1 were calculated, in a supercell of 56 atoms whose images lie 11.5 Å apart. There, at one mean-value k-point, away from Γ, VASP relaxed eleven defect structures with PBEsol, and then, with r²SCAN+rVV10, the best at each charge that the defect held. A relaxation stops, often at its first step in the second functional, once it is predicted to gain under 4 meV more in the first or 8 meV in the second, and that gain is counted. One that runs out of steps may have up to 50 meV left. The size correction (after Kumagai and Oba) uses a static permittivity of 12.3.", "A shallow level's depth isn't the hybrid's own, since the model takes its mass and permittivity from the study in r²SCAN.", "The remaining notes are on the crystal's structure and ground state.", "Er is calculated as trivalent, with its 4f electrons held in the core, so their moment and levels are left out. Its PAW file is pslibrary's, regenerated with an added f projector that was set by agreement with VASP.", "The gap in r²SCAN+rVV10 is typically 20 to 30% too narrow, by our tests."], "caution": "Some of these results are doubtful; see the notes after them.", "values": {"host_band_gap_eV": 2.18, "stable_charges": [3, 2, 1, 0], "further_charges_may_be_stable": true, "transition_levels": [{"charges": "+3/+2", "above_valence_band_eV": 1.69, "below_conduction_band_eV": 0.5}, {"charges": "+2/+1", "above_valence_band_eV": 2.11, "below_conduction_band_eV": 0.08}, {"charges": "+1/0", "above_valence_band_eV": 2.15, "below_conduction_band_eV": 0.03, "kind": "shallow donor"}]}, "structure": {"origin_choice": 2, "cell": {"a": 11.488}, "sites": [["Er", "16c", 0, 0, 0], ["Mg", "8b", 0.375, 0.375, 0.375], ["Se", "32e", 0.2452, 0.2452, 0.2452]], "relaxed_in": "r²SCAN+rVV10", "starting_structure": "a calculated one from the Materials Project"}, "ground_state": {"method": "r²SCAN+rVV10", "program": "our DFT code", "energy_above_hull_meV_per_atom": 4, "magnetic_order_without_4f_moments": "none"}, "notes_on_the_results": {"notes": ["VASP then ran HSE06 on three of the defect's structures and on the perfect cell, with the atoms held. Those are the states that were stable in r²SCAN or might become so, and the hybrid hasn't tested any other charge. The valence-band top is the perfect cell's highest level, moved by r²SCAN's step from its k-point to the true top, and the gap of 2.2 eV is HSE06's by our DFT code. The 4f electrons of Er are held in the core, so any band edge, level or trapping that they would bring is left out.", "As the Fermi level rises through the gap, the defect's charge goes from +3 to +2, then +1, then 0. (+3/+2) lies 1.69 eV above the valence-band top and 0.50 eV below the conduction-band bottom. (+2/+1) lies 2.11 eV above the valence-band top and 0.08 eV below the conduction-band bottom. (+1/0) is shallow: no supercell had that charge, and a hydrogen-like model with a calculated band mass of 0.38 free-electron masses binds it by roughly 0.034 eV. No negative state was found to be stable in the gap.", "Counting from the valence-band top, the study from r²SCAN+rVV10's energies, in the same gap, has (+3/+2) at 1.62 eV; (+2/+1) at 2.07 eV; (+1/0) shallow, about 0.034 eV from the conduction-band bottom by a hydrogen-like model.", "At a charge of +3, it has 6 Se at 2.71 to 3.02 Å and 1 Mg at 3.21 Å, and one Mg atom has moved 2.1 Å away from it. At a charge of +2, with one unpaired electron, it has 6 Se at 2.74 to 3.00 Å and 1 Mg at 3.14 Å, and one Mg atom has moved 2.1 Å away from it. At a charge of +1, it has 6 Se at 2.87 Å and 2 Mg at 2.94 Å.", "No run was made at a charge of 0, so a deeper state there isn't ruled out. No run was made at a negative charge, since the search stops where PBEsol shows no level of the defect's own for more electrons, so such a state isn't ruled out.", "Each charge's spin was chosen at a k-point that splits degenerate levels, and in PBEsol unless another came close there, so a higher one may be the true one. Only its likeliest places were calculated, so a lower one may have been missed. At a charge of +3 and +2 it has pushed one Mg so far that it may have taken that atom's site, and left that atom as the interstitial. The two may then cost less apart. Only the nearest neighbours are listed, so longer bonds may be left out.", "In r²SCAN another spin lay about as low at a charge of +1. The hybrid wasn't run with that spin, so such a charge may be more stable than it seems here.", "The remaining notes are on the crystal's structure and ground state.", "Learned potentials relaxed some other structures of this formula and put them higher, and DFT didn't calculate them, so one may still be lower."]}, "run_times": {"this_property": ["Our DFT code, r²SCAN single point, 2 runs (14 atoms): 7 s (3×3×3 k-mesh) and 19 s (5×5×5 k-mesh) on 4 vCPUs.", "Our DFT code, r²SCAN single point with band energies, 3 runs (14 atoms): from 10 s (3×3×3 k-mesh, bands at 2 k-points) to 14 s (3×3×3 k-mesh, bands at 22 k-points) on 4 vCPUs, summing to 36 s.", "Our DFT code, HSE06 single point (14 atoms, 3×3×3 k-mesh): 22 s on 16 vCPUs (AMD EPYC).", "Our DFT code, r²SCAN DFPT Γ-point phonons, permittivity and Born charges with their ground state (14 atoms, 4×4×4 k-mesh, 6×6×6 k-mesh for the field's response in a reduced basis): 4.2 min on 16 vCPUs (AMD EPYC).", "pydefect, finite-size charge corrections, 19 runs: 2 to 3 s each on 4 vCPUs, summing to 40 s.", "Its runs, timed or not, include those on the perfect crystal, and the semilocal search for the defect's structures."]}}